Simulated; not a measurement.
{"formula": "SbO2F", "space_group": "Cc", "property": "point defect", "of": {"defect": "interstitial F"}, "method": {"name": "r²SCAN supercell at one k-point, searched from several starting structures in PBEsol, corrected for its size, and set against HSE06's band edges", "program": "VASP 6.6.1, with our DFT code for the band edges and the permittivity, and pydefect 0.10.1 for the correction"}, "notes": ["Charges from +1 to −1 were calculated, in a supercell of 64 atoms whose images lie 10.1 Å apart. There, at one mean-value k-point, away from Γ, VASP relaxed nine defect structures with PBEsol, and then, with r²SCAN, the best at each charge that the defect held. A relaxation stops, often at its first step in the second functional, once it is predicted to gain under 4 meV more in the first or 8 meV in the second, and that gain is counted. One that runs out of steps may have up to 50 meV left. The size correction (after Kumagai and Oba) uses a static permittivity of 8.8 to 14.1 by axis.", "By these energies the crystal can't form from F₂ and O₂ at 1000 K and 1 bar (−1.09 eV for F and −1.10 eV for O), so, of the growths that its competing phases allow, the one that needs the least of those gases is taken, whether or not it is the best. These energies put the crystal 7 meV per atom above its competing phases of other formulas, which is within the functional's error, so it is taken as level with them, which narrows the chemical potentials' range or fixes them. From its element at 0 K, whatever else that would form, it costs 2.05 eV less.", "The remaining notes are on the crystal's structure and ground state.", "The gap in r²SCAN is typically 20 to 30% too narrow, by our tests."], "caution": "The crystal's structure or ground state is in some doubt; see the notes after the results.", "values": {"host_band_gap_eV": 3.23, "stable_charges": [1, -1], "further_charges_may_be_stable": true, "transition_levels": [{"charges": "+1/-1", "above_valence_band_eV": 1.84, "below_conduction_band_eV": 1.39}], "formation_energy_with_fermi_level_at_valence_band_top_eV": {"+1": 1.13, "0": 3.05, "-1": 4.82}, "formation_energy_with_fermi_level_in_mid_gap_eV": 2.75, "growth_for_these_energies": {"chemical_potentials_from_elements_at_0_K_eV": {"F": -2.05}, "in_equilibrium_with": ["the phases into which the crystal would decompose, in its place", "solid Sb₂O₅", "solid SbOF₃ (structure by analogy)", "solid SbF₄ from the Materials Project"]}, "capture_of_a_carrier": {"charge_before": -1, "captures": "hole", "zero_phonon_line_eV": 1.77, "relaxation_energy_eV": 0.93, "mean_phonon_energy_meV": 21, "huang_rhys_factor": 43.9, "classical_barrier_to_nonradiative_capture_eV": 0.19, "emission_peak_if_radiative_eV": 0.84, "emission_width_at_300_K_eV": 0.53}}, "structure": {"cell": {"a": 8.618, "b": 5.17, "c": 5.468, "beta": 124.58}, "sites": [["Sb", "4a", 0, 0.2185, 0], ["O", "4a", 0.0665, 0.0781, 0.7489], ["O", "4a", 0.2403, 0.3804, 0.2622], ["F", "4a", 0.4315, 0.0559, 0.7495]], "relaxed_in": "r²SCAN", "starting_structure": "a calculated one from the Materials Project"}, "ground_state": {"method": "r²SCAN", "program": "our DFT code", "energy_above_hull_meV_per_atom": 24, "magnetic_order": "none"}, "notes_on_the_results": {"notes": ["Aligned by the mean electrostatic potential, HSE06's valence-band top lies 0.92 eV below r²SCAN's, and its conduction-band bottom 0.24 eV above r²SCAN's, whose gap is 2.08 eV with the supercell's settings. These values leave out spin–orbit coupling, which hardly changes the ground state's gap. Unless it is said below, a deep level stays put while those edges move, so its depth changes by that edge's shift.", "The level (+1/−1) takes more than one electron at once, but there the charge 0 lies 0.07 eV higher, so near that a negative U isn't shown.", "At a charge of −1, it has 2 Sb at 2.05 to 2.14 Å, 1 F at 2.19 Å and 2 O at 2.34 Å, and one F atom has moved 0.8 Å away from it. At a charge of +1, it has 1 O at 1.46 Å.", "At a charge of −1 the defect can capture a hole from the valence-band top, which frees 1.77 eV. The atoms then move, by 5.7 amu^½ Å in mass-weighted distance, and give 0.93 eV to phonons, so the emission peaks at 0.84 eV. Of that relaxation, 0.28 eV is the correction for the cell's size, mostly for the ions' polarisation beyond it. The motion and its forces are only those within the cell. By the forces that set off that motion, the phonons' mean energy is 21 meV, and so the Huang–Rhys factor is 44. That makes the band 0.33 eV wide at half its height in the cold, and 0.53 eV at 300 K. The two states' parabolas cross 0.19 eV up, which is the classical barrier to capture without light. Any error in HSE06's gap passes into these energies. This capture is at the level (0/−1), 1.77 eV above the valence-band top and 1.46 eV below the conduction-band bottom. That isn't among the levels above, since the state at a charge of 0 misses being stable by 0.07 eV where it comes nearest. In that state, with one unpaired electron and 63% of the atoms' spin on one O, it has 1 Sb at 2.01 Å, 2 O at 2.06 to 2.44 Å and 1 F at 2.35 Å, and one O atom has moved 0.9 Å away from it. Stiff modes rule the phonons' mean energy, so the Huang–Rhys factor is a lower bound. The hole is taken from its band's edge, though by this method it first traps itself in this crystal, by 0.87 eV, which would lower the zero-phonon line by as much. In our tests in GaN, this method's emission peaks were 0.15 to 0.9 eV too low.", "Each charge's spin was chosen at a k-point that splits degenerate levels, and in PBEsol unless another came close there, so a higher one may be the true one. Only its likeliest places were calculated, so a lower one may have been missed. Only the nearest neighbours are listed, so longer bonds may be left out. HSE06 often makes so wide a gap too narrow, by a few tenths of an eV or, in the widest, by over 2 eV, so levels may lie further from one edge or both than is given, and one just inside the true gap may be missed. The edges' error also passes into the formation energies of charged states, and of those with a shallow or localised carrier.", "The remaining notes are on the crystal's structure and ground state.", "The crystal lies 24 meV per atom above another structure of this formula, one from our own calculations in space group P2_1/c, whose strongest bonds, judged by their lengths, form layers."], "on_the_method": {"known_error": "This sort of defect wasn't checked systematically, but donors' levels deeper than 0.1 eV were 0.4 eV from measured ones on average, and anion vacancies' 0.6 eV; formation energies were 0.5 eV off for Schottky and Frenkel pairs, nearly all in halides, and a like calculation of neutral oxygen vacancies was 0.8 eV off."}}, "run_times": {"this_property": ["Our DFT code, r²SCAN single point (8 atoms, 100 k-points): 8 s on 4 vCPUs (Intel Xeon 6975P-C).", "Our DFT code, HSE06 single point with band energies (8 atoms, 100 k-points, bands at 2 k-points): 24 s on 16 vCPUs (Intel Xeon).", "Our DFT code, r²SCAN single point with band energies (8 atoms, 196 k-points, bands at 4 k-points): 11 s on 4 vCPUs (Intel Xeon).", "Our DFT code, r²SCAN DFPT Γ-point phonons, permittivity and Born charges with their ground state (8 atoms, 144 k-points, further k-points of its own for the field's response): 36 s on 16 vCPUs (Intel Xeon).", "pydefect, finite-size charge corrections, 10 runs: 1 to 3 s each on 4 vCPUs (AMD EPYC), summing to 22 s.", "Its runs, timed or not, include those on the perfect crystal, and any on an element, but not those behind its hull of competing phases."]}}